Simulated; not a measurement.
{"formula": "La3Al4Sn2", "space_group": "C2/m", "property": "relaxed structure and formation energy", "method": {"name": "r²SCAN", "program": "dft", "known_error": "On alloys and other crystals with few anions or none in our tests, it missed measured formation enthalpies by 0.05 eV per atom and volumes by 1.5% on average. Its competing phases and elements may have used any of our builds. Put on one zero, their energies agreed within 0.13 meV per atom in nine of ten, but about one magnetic run in fifty ended in another state."}, "notes": ["A learned potential took the relaxation's first steps, and DFT finished it. No distortion of lower symmetry was looked for, except any that an order of spins or orbitals brings, so the crystal may be unstable against one.", "The values with spin–orbit coupling rest on a further run, with no atom moved. All the others leave it out.", "The hull is built from a list of measured and predicted phases of these elements, in the same method. Most of those were relaxed by a learned potential and then loosely by DFT, which in a few left the potential's cell as it was.", "The states at the Fermi level are averaged over about 0.1 eV.", "A label such as La1 counts that element's sites, in the structure's order.", "The formation energy is relative to double hcp La, fcc Al and grey Sn.", "Our list of phases has no other structure of this formula, so none was compared.", "r²SCAN puts grey tin, the reference for Sn, about 0.1 eV per atom too far below white tin, the metal (against the real difference in Mehl et al., arXiv:2010.07168). So a metal's formation energy can be about 0.1 eV too high for each Sn atom, as our fit to measured intermetallics also finds, with a wide scatter. That changes its energy above the hull only where elemental Sn is a competing phase."], "values": {"formation_energy_eV_per_atom": -0.653, "energy_above_hull_meV_per_atom": 0, "cohesive_energy_eV_per_atom": 4.28, "band_gap_eV": 0.0, "states_at_fermi_level_per_eV_per_atom": 0.34, "unenhanced_sommerfeld_coefficient_mJ_per_K2_per_mol_of_atoms": 0.81, "density_g_per_cm3": 5.31, "volume_Å3_per_atom": 26.46, "magnetic_order": "none", "formation_energy_with_spin_orbit_eV_per_atom": -0.656, "band_gap_with_spin_orbit_eV": 0.0, "states_at_fermi_level_with_spin_orbit_per_eV_per_atom": 0.35, "dimensions_of_bonding": 3, "is_polar": false, "nearest_neighbours_Å": {"Al–Al": 2.5, "Al–Sn": 2.66, "La–Al": 3.33}, "neighbours": {"La1": "8 Al (2 at 3.35, 2 at 3.41 and 4 at 3.51 Å) and 4 Sn at 3.47 Å", "La2": "8 Al at 3.33 to 3.60 Å and 4 Sn (2 at 3.41, 1 at 3.45 and 1 at 3.48 Å)", "Al1": "1 Al at 2.50 Å, 2 Sn at 2.66 Å and 6 La at 3.33 to 3.60 Å", "Al2": "2 Al at 2.53 Å, 1 Sn at 2.67 Å and 6 La at 3.35 to 3.51 Å", "Sn": "3 Al (2 at 2.66 and 1 at 2.67 Å) and 6 La at 3.41 to 3.48 Å"}, "lowest_mixture_of_other_formulas": [{"formula": "LaAl3", "space_group": "P6_3/mmc", "share_of_atoms": 0.444, "formation_energy_eV_per_atom": -0.481, "structure_is_from": "the Materials Project"}, {"formula": "LaAlSn", "space_group": "I4_1md", "share_of_atoms": 0.333, "formation_energy_eV_per_atom": -0.687, "structure_is_by_analogy": true}, {"formula": "LaSn", "space_group": "Cmcm", "share_of_atoms": 0.222, "formation_energy_eV_per_atom": -0.919, "structure_is_from": "the Materials Project"}], "energy_above_that_mixture_meV_per_atom": -6}, "structure": {"cell": {"a": 11.936, "b": 4.511, "c": 9.021, "beta": 101.36}, "sites": [["La", "2a", 0, 0, 0], ["La", "4i", 0.335, 0, 0.3305], ["Al", "4i", 0.0445, 0, 0.3855], ["Al", "4i", 0.2699, 0, 0.9472], ["Sn", "4i", 0.3837, 0, 0.72]], "relaxed_in": "r²SCAN", "before_relaxation": {"source": "a calculated one from the Alexandria database", "space_group": "C2/m", "cell": {"a": 11.869, "b": 4.529, "c": 9.014, "beta": 102.38}, "sites": [["La", "2a", 0, 0, 0], ["La", "4i", 0.3351, 0, 0.3303], ["Al", "4i", 0.0433, 0, 0.3845], ["Al", "4i", 0.2684, 0, 0.9462], ["Sn", "4i", 0.3831, 0, 0.7199]]}}, "notes_on_the_results": {"notes": ["The relaxed crystal is itself among the listed phases, one from Alexandria.", "No lower state came from starting with parallel spins."]}, "run_times": {"relaxation_and_ground_state": ["The learned potential PET-MAD, first guess at the structure, which DFT may not use (9 atoms): 12 s on 4 vCPUs (AMD EPYC).", "r²SCAN single point, 2 runs (9 atoms): 11 s (162 k-points, light settings) and 17 s (50 k-points, spin-polarised) on 4 vCPUs (AMD EPYC).", "r²SCAN single point, 3 runs (9 atoms): from 9 s (432 k-points) to 10 s (162 k-points, spin-polarised, light settings) on 16 vCPUs (AMD EPYC), summing to 29 s.", "r²SCAN relaxation, 2 runs (9 atoms): 15 s (192 k-points, 6 steps) and 19 s (432 k-points, 4 steps) on 16 vCPUs (AMD EPYC).", "r²SCAN single point with band energies (9 atoms, 200 k-points, bands at 264 k-points): 14 s on 16 vCPUs (AMD EPYC).", "r²SCAN single point with density of states (9 atoms, 108 k-points, 864-point k-mesh for the density of states): 10 s on 16 vCPUs (AMD EPYC).", "r²SCAN+SOC single point with density of states (9 atoms, 108 k-points, 864-point k-mesh for the density of states): 49 s on 16 vCPUs (AMD EPYC).", "Together these used 39 vCPU-minutes."]}}